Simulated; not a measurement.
{"material": "HfO2 with Ce on 6.25% of the cation sites, as a (001) film at -2% biaxial strain", "series": ["Fluorite oxides with 2 Ce on cation sites, in a cell of 32 formula units, as a (001) film at -2% strain: the host changes", "HfO2 with 2 X on cation sites, in a cell of 32 formula units, as a (001) film at -2% strain: the element X changes", "HfO2 with 2 Ce on cation sites, in a cell of 32 formula units, as a (001) film: the strain changes", "HfO2 with n Ce on cation sites, in a cell of 32 formula units, as a (001) film at -2% strain: the number n changes"], "method": "Plane-wave PAW DFT in our DFT code, with static nuclei, in a neutral periodic cell of 32 formula units, Hf30Ce2O64. Structures were searched with the learned potential PET-MAD, which also proposed the steps, and relaxed on r²SCAN+rVV10's forces at the k-point (¼, ¼, ¼). Values in r²SCAN, PBEsol and LDA are each relaxed again in that functional, on its own lattice, and HSE06's are single points on the r²SCAN+rVV10 structures. Energies, gaps and charges are taken on four k-points that include Γ, after a search for lower electronic states, which also tries spin in the main method, and in the others if the gap is narrow. A gap is between the last filled and the first empty level there, a defect's included. The smooth cutoff is centred at 570 eV, or 510 eV in HSE06. The film is a bulk cell with no surfaces, whose plane is held at this strain from the same composition's stress-free polar phase (positive is tensile). It can stretch and shear out of that plane. The polar phase's long axis is a, its polar and spacer layers alternate along b, and its polar axis is c. Space groups are those of the pure oxides. Each phase was tested for a plateau by relaxing its atoms further, towards 0.001 eV/Å, and then its cell if they moved, and any fall of over 0.5 meV per formula unit was kept. The cations are in one fixed quasi-random arrangement. Coordinations are Hoppe's effective ones, with their weighted bond lengths. The search for the tetragonal phase leans against forms in which Hf and Zr lose their eighth bond, and of two searches for a sevenfold phase, one that keeps it whole is preferred to one that half collapses. Each rival phase is clamped to the same plane, in the lowest of the orientations that fit it best. The polar phase has the film's named orientation, and is listed again in its own lowest one, which is the fair match for its rivals. Lattices are in the first one's axes. The orientations that are tried follow the pure phase's shape and symmetry, so with dopants or vacancies an untried one can lie lower. The other methods keep the main one's orientations, which needn't be their lowest, as the functionals differ in how far they favour a denser one. A phase that wasn't found may last in an orientation that fits less well. Two cells' levels are lined up by the mean electrostatic potential at their O atoms. There is no vibrational, surface or interface energy.", "known_errors": ["The checks against measurements give mean differences, for r²SCAN+rVV10 unless another method is named. Our marks were set beforehand. A value's is in brackets, and changes between compositions or stresses have to be within 50% of their size, with 80% going the right way.", "The polar phase's lattice constants, against measured ones of HfO2 with Ce, Y or Zr and of ZrO2: 0.6% off on 16 values (mark 1%). This met our marks.", "The HSE06 gap, against a film of Hf0.5Zr0.5O2: 6% too high on 1 value (mark 10%). This met our marks.", "The tetragonal phase's energy over the monoclinic's at 0 K, against the heats of that change in hot HfO2 and ZrO2: 28% too high on 2 values (mark 30%); the change is 98% off. This missed our marks.", "Whether the dopants with which one lab found a high remanent polarisation (Y, La, Sr, Ba, Nd, Sm and Er) favour polar over monoclinic HfO2, at 6.25%, more than those with a low one (Al, Ga, In, Mg, Co and Ni): 42 of 42 pairs go the right way. This met our marks. The order within either group wasn't tested.", "Which way HfO2's phases move with more Y, Sr, Ba, Mg or Ce, against experiment: 5 of 6 go the right way. This met our marks. The wrong one is Mg's.", "Other dopants weren't checked, nor the effects of vacancies or strain.", "VASP's r²SCAN+rVV10 differs by 6% on 23 energies (of 36 meV per formula unit on average).", "In undoped crystals, on 33 energies (of 47 meV per formula unit on average), the differences from the RPA are 6% for r²SCAN+rVV10, 33% for r²SCAN, 13% for PBEsol, 35% for LDA and 50% for HSE06.", "A doped cell's stress-free phases are searched twice, the second time harder. So a lower form may remain.", "Another quasi-random arrangement of the dopants changed 84 energies between phases by 24% on average, and 28 meV per formula unit at most."], "energy_over_the_polar_phase_meV_per_formula_unit": {"monoclinic (P2₁/c)": {"r²SCAN+rVV10": -17.7, "r²SCAN": -34.5, "PBEsol": -33.7, "LDA": -20.6, "HSE06": -41.1, "methods_agree_on_the_sign": "yes"}, "antipolar orthorhombic (Pbca)": {"r²SCAN+rVV10": -45.2, "r²SCAN": -39.9, "PBEsol": -41.2, "LDA": -44.5, "HSE06": -48.7, "methods_agree_on_the_sign": "yes"}, "tetragonal (P4₂/nmc)": {"r²SCAN+rVV10": 57.8, "r²SCAN": 61.1, "PBEsol": 50.2, "LDA": 39.3, "HSE06": 47.3, "methods_agree_on_the_sign": "yes"}, "non-polar orthorhombic (Pbcn)": {"r²SCAN+rVV10": 30.8, "r²SCAN": -11.5, "PBEsol": 30.1, "LDA": 85.5, "HSE06": -41.5, "methods_agree_on_the_sign": "no"}, "best-oriented polar": {"r²SCAN+rVV10": -24.4, "r²SCAN": -23.1, "PBEsol": -23.4, "LDA": -24.7, "HSE06": -33.1, "methods_agree_on_the_sign": "yes"}}, "lowest_of_these": {"r²SCAN+rVV10": "antipolar", "r²SCAN": "antipolar", "PBEsol": "antipolar", "LDA": "antipolar", "HSE06": "antipolar"}, "changes": {"from": "HfO2 with Ce on 6.25% of the cation sites, as a (001) film at 0% biaxial strain", "the monoclinic (P2₁/c) phase's energy over that of the polar phase in the film's named orientation, in meV per formula unit": {"r²SCAN+rVV10": 4.6, "r²SCAN": 2.6, "PBEsol": 5.2, "LDA": 7.0, "HSE06": 2.8, "methods_agree_on_the_sign": "yes"}, "the antipolar orthorhombic (Pbca) phase's energy over that of the polar phase in the film's named orientation, in meV per formula unit": {"r²SCAN+rVV10": -31.8, "r²SCAN": -30.7, "PBEsol": -30.5, "LDA": -31.7, "HSE06": -42.2, "methods_agree_on_the_sign": "yes"}, "the tetragonal (P4₂/nmc) phase's energy over that of the polar phase in the film's named orientation, in meV per formula unit": {"r²SCAN+rVV10": -14.0, "r²SCAN": -7.0, "PBEsol": -15.2, "LDA": -20.6, "HSE06": -20.7, "methods_agree_on_the_sign": "yes", "note": "The other case's record lists a doubt on this."}, "the non-polar orthorhombic (Pbcn) phase's energy over that of the polar phase in the film's named orientation, in meV per formula unit": {"r²SCAN+rVV10": -50.3, "r²SCAN": -51.4, "PBEsol": -47.1, "HSE06": -51.7, "methods_agree_on_the_sign": "yes among these, but there is no value in LDA", "note": "The other case's record lists a doubt on this."}, "the best-oriented polar phase's energy over that of the polar phase in the film's named orientation, in meV per formula unit": {"r²SCAN+rVV10": -24.4, "r²SCAN": -23.1, "PBEsol": -23.4, "LDA": -24.7, "HSE06": -33.1, "methods_agree_on_the_sign": "yes"}, "the polar phase's gap, in eV": {"r²SCAN+rVV10": 0.1, "r²SCAN": 0.1, "PBEsol": 0.09, "LDA": 0.07, "HSE06": 0.14, "methods_agree_on_the_sign": "yes"}, "the polar phase's last filled and first empty levels, in eV": {"HSE06": [0.03, 0.17]}}, "phases": {"polar orthorhombic (Pca2₁)": {"search": "PET-MAD relaxed 17 starts, of which 17 kept this phase, and r²SCAN+rVV10 refined 1.", "r²SCAN+rVV10": {"a_b_c_A": [5.147, 4.945, 5.143], "angles_deg": [89.6, 90.0, 90.0], "volume_per_cation_site_A3": 32.73, "by_element": {"Ce": {"coordination": 6.7, "bond_A": 2.243, "bader_charge_e": 2.41}, "Hf": {"coordination": 6.8, "bond_A": 2.118, "bader_charge_e": 2.73}, "O": {"coordination": 3.4, "bond_A": 2.121, "bader_charge_e": -1.35}}, "mean_anion_shifts_from_fluorite_A": {"tetragonal_along_a": 0.335, "polar_along_c": 0.291, "antipolar_along_c": 0.294}, "mean_stress_in_the_plane_GPa": -10.2, "rms_shift_from_the_pure_phase_A": 0.08}, "r²SCAN": {"a_b_c_A": [5.163, 4.957, 5.157], "angles_deg": [89.6, 90.0, 90.0]}, "PBEsol": {"a_b_c_A": [5.142, 4.944, 5.143], "angles_deg": [89.6, 90.0, 90.0]}, "LDA": {"a_b_c_A": [5.096, 4.906, 5.102], "angles_deg": [89.6, 90.0, 90.0]}, "gap_eV": {"r²SCAN+rVV10": 2.48, "r²SCAN": 2.44, "PBEsol": 2.18, "LDA": 2.23, "HSE06": 4.15}}, "monoclinic (P2₁/c)": {"search": "PET-MAD relaxed 20 starts, of which 20 kept this phase, and r²SCAN+rVV10 refined 4.", "r²SCAN+rVV10": {"a_b_c_A": [5.147, 4.945, 5.359], "angles_deg": [97.9, 90.0, 90.0], "volume_per_cation_site_A3": 33.78, "by_element": {"Ce": {"coordination": 6.6, "bond_A": 2.226, "bader_charge_e": 2.4}, "Hf": {"coordination": 6.7, "bond_A": 2.11, "bader_charge_e": 2.71}, "O": {"coordination": 3.4, "bond_A": 2.115, "bader_charge_e": -1.35}}, "mean_stress_in_the_plane_GPa": -10.0}, "r²SCAN": {"a_b_c_A": [5.163, 4.957, 5.396], "angles_deg": [98.0, 90.0, 90.0]}, "PBEsol": {"a_b_c_A": [5.142, 4.944, 5.376], "angles_deg": [98.2, 90.0, 90.0]}, "LDA": {"a_b_c_A": [5.096, 4.906, 5.324], "angles_deg": [98.2, 90.0, 90.0]}, "gap_eV": {"r²SCAN+rVV10": 2.65, "r²SCAN": 2.6, "PBEsol": 2.34, "LDA": 2.4, "HSE06": 4.32}, "last_filled_and_first_empty_levels'_shifts_from_the_polar_phase_eV": {"HSE06": [-0.09, 0.08]}}, "antipolar orthorhombic (Pbca)": {"search": "PET-MAD relaxed 18 starts, of which 18 kept this phase, and r²SCAN+rVV10 refined 1.", "r²SCAN+rVV10": {"a_b_c_A": [5.147, 4.945, 5.247], "angles_deg": [90.0, 90.2, 90.0], "volume_per_cation_site_A3": 33.39, "by_element": {"Ce": {"coordination": 6.8, "bond_A": 2.26, "bader_charge_e": 2.41}, "Hf": {"coordination": 6.8, "bond_A": 2.136, "bader_charge_e": 2.73}, "O": {"coordination": 3.4, "bond_A": 2.14, "bader_charge_e": -1.35}}, "mean_stress_in_the_plane_GPa": 0.1}, "r²SCAN": {"a_b_c_A": [5.163, 4.957, 5.258], "angles_deg": [90.0, 90.2, 90.0]}, "PBEsol": {"a_b_c_A": [5.142, 4.944, 5.244], "angles_deg": [90.0, 90.2, 90.0]}, "LDA": {"a_b_c_A": [5.096, 4.906, 5.202], "angles_deg": [90.0, 90.2, 90.0]}, "gap_eV": {"r²SCAN+rVV10": 2.55, "r²SCAN": 2.5, "PBEsol": 2.26, "LDA": 2.33, "HSE06": 4.18}, "last_filled_and_first_empty_levels'_shifts_from_the_polar_phase_eV": {"HSE06": [-0.17, -0.14]}}, "tetragonal (P4₂/nmc)": {"search": "PET-MAD relaxed 18 starts, of which 18 kept this phase, and r²SCAN+rVV10 refined 2.", "r²SCAN+rVV10": {"a_b_c_A": [5.147, 4.945, 5.212], "volume_per_cation_site_A3": 33.16, "by_element": {"Ce": {"coordination": 7.5, "bond_A": 2.287, "bader_charge_e": 2.42}, "Hf": {"coordination": 6.6, "bond_A": 2.134, "bader_charge_e": 2.73}, "O": {"coordination": 3.3, "bond_A": 2.143, "bader_charge_e": -1.36}}, "mean_stress_in_the_plane_GPa": -3.1, "rms_shift_from_the_pure_phase_A": 0.07, "share_of_Hf_and_Zr_with_eight_bonds_of_those_that_vacancies_allow": 1}, "r²SCAN": {"a_b_c_A": [5.163, 4.957, 5.241], "angles_deg": [90.1, 90.0, 90.0]}, "PBEsol": {"a_b_c_A": [5.142, 4.944, 5.199]}, "LDA": {"a_b_c_A": [5.096, 4.906, 5.131]}, "gap_eV": {"r²SCAN+rVV10": 2.65, "r²SCAN": 2.59, "PBEsol": 2.33, "LDA": 2.41, "HSE06": 4.17}, "last_filled_and_first_empty_levels'_shifts_from_the_polar_phase_eV": {"HSE06": [-0.13, -0.11]}}, "non-polar orthorhombic (Pbcn)": {"search": "PET-MAD relaxed 17 starts, of which 17 kept this phase, and r²SCAN+rVV10 refined 1.", "r²SCAN+rVV10": {"a_b_c_A": [5.147, 4.945, 5.721], "volume_per_cation_site_A3": 36.4, "by_element": {"Ce": {"coordination": 5.8, "bond_A": 2.224, "bader_charge_e": 2.44}, "Hf": {"coordination": 5.8, "bond_A": 2.077, "bader_charge_e": 2.73}, "O": {"coordination": 2.9, "bond_A": 2.083, "bader_charge_e": -1.36}}, "mean_stress_in_the_plane_GPa": -2.8}, "r²SCAN": {"a_b_c_A": [5.163, 4.957, 5.755]}, "PBEsol": {"a_b_c_A": [5.142, 4.944, 5.728]}, "LDA": {"a_b_c_A": [5.096, 4.906, 5.64], "angles_deg": [90.0, 90.3, 90.0]}, "gap_eV": {"r²SCAN+rVV10": 2.54, "r²SCAN": 2.52, "PBEsol": 2.28, "LDA": 2.3, "HSE06": 4.25}, "last_filled_and_first_empty_levels'_shifts_from_the_polar_phase_eV": {"HSE06": [-0.34, -0.24]}}, "best-oriented polar": {"search": "PET-MAD relaxed 18 starts, of which 18 kept this phase, and r²SCAN+rVV10 refined 2.", "r²SCAN+rVV10": {"a_b_c_A": [5.147, 4.945, 5.271], "volume_per_cation_site_A3": 33.54, "by_element": {"Ce": {"coordination": 6.6, "bond_A": 2.258, "bader_charge_e": 2.41}, "Hf": {"coordination": 6.8, "bond_A": 2.132, "bader_charge_e": 2.73}, "O": {"coordination": 3.4, "bond_A": 2.136, "bader_charge_e": -1.35}}, "mean_stress_in_the_plane_GPa": -0.9}, "r²SCAN": {"a_b_c_A": [5.163, 4.957, 5.288]}, "PBEsol": {"a_b_c_A": [5.142, 4.944, 5.267]}, "LDA": {"a_b_c_A": [5.096, 4.906, 5.221]}, "gap_eV": {"r²SCAN+rVV10": 2.4, "r²SCAN": 2.36, "PBEsol": 2.11, "LDA": 2.17, "HSE06": 4.05}, "last_filled_and_first_empty_levels'_shifts_from_the_polar_phase_eV": {"HSE06": [-0.04, -0.14]}}}, "r²SCAN+rVV10_structure_of_the_polar_phase": {"cell_A": [[10.293, 0.0, 0.0], [0.0, 9.89, 0.0], [-0.003, 0.068, 10.287]], "fractional_positions": {"Ce": "0.0107 0.0000 0.0069; 0.2402 0.5025 0.2558", "Hf": "0.0163 0.0110 0.4995; 0.9817 0.2424 0.2519; 0.9823 0.2413 0.7510; 0.0161 0.5113 0.9978; 0.0137 0.5112 0.5043; 0.9823 0.7382 0.2518; 0.9832 0.7384 0.7455; 0.2376 0.0114 0.2545; 0.2324 0.0109 0.7480; 0.2671 0.2372 0.9947; 0.2674 0.2392 0.5027; 0.2331 0.5091 0.7502; 0.2686 0.7384 0.9989; 0.2672 0.7454 0.5035; 0.5177 0.0085 0.9978; 0.5181 0.0116 0.4998; 0.4858 0.2384 0.2463; 0.4839 0.2403 0.7500; 0.5161 0.5089 0.9983; 0.5165 0.5115 0.5000; 0.4851 0.7453 0.2496; 0.4831 0.7414 0.7497; 0.7340 0.0109 0.2498; 0.7333 0.0097 0.7485; 0.7648 0.2445 0.9994; 0.7673 0.2421 0.4999; 0.7320 0.5108 0.2500; 0.7319 0.5093 0.7476; 0.7647 0.7361 0.9968; 0.7656 0.7427 0.4997", "O": "0.1342 0.1495 0.1291; 0.1209 0.1526 0.3763; 0.1288 0.1490 0.6244; 0.1237 0.1516 0.8702; 0.0597 0.4118 0.1787; 0.1805 0.4132 0.4524; 0.0608 0.4166 0.6898; 0.1866 0.4143 0.9361; 0.1237 0.6574 0.1204; 0.1171 0.6520 0.3810; 0.1310 0.6479 0.6255; 0.1199 0.6467 0.8724; 0.0681 0.9153 0.2073; 0.1894 0.9200 0.4420; 0.0638 0.9132 0.6832; 0.1903 0.9085 0.9266; 0.3828 0.0985 0.1231; 0.3725 0.1076 0.3752; 0.3814 0.1043 0.6238; 0.3707 0.1005 0.8726; 0.3197 0.3287 0.1709; 0.4264 0.3485 0.4200; 0.3145 0.3368 0.6836; 0.4354 0.3377 0.9289; 0.3884 0.6111 0.1209; 0.3746 0.6148 0.3815; 0.3805 0.6037 0.6265; 0.3694 0.6023 0.8742; 0.3150 0.8392 0.1825; 0.4349 0.8450 0.4300; 0.3160 0.8391 0.6828; 0.4378 0.8369 0.9314; 0.6305 0.1477 0.1240; 0.6203 0.1497 0.3748; 0.6313 0.1485 0.6246; 0.6176 0.1470 0.8748; 0.5634 0.4136 0.1801; 0.6823 0.4129 0.4323; 0.5639 0.4118 0.6795; 0.6835 0.4130 0.9293; 0.6323 0.6486 0.1253; 0.6195 0.6495 0.3749; 0.6297 0.6484 0.6246; 0.6187 0.6466 0.8738; 0.5690 0.9132 0.1808; 0.6851 0.9135 0.4293; 0.5649 0.9130 0.6805; 0.6874 0.9119 0.9306; 0.8751 0.1128 0.1311; 0.8695 0.1041 0.3764; 0.8809 0.1040 0.6244; 0.8617 0.1108 0.8711; 0.8122 0.3413 0.1831; 0.9335 0.3412 0.4308; 0.8146 0.3400 0.6793; 0.9354 0.3372 0.9343; 0.8784 0.6033 0.1239; 0.8677 0.6051 0.3744; 0.8779 0.6041 0.6239; 0.8681 0.5977 0.8723; 0.8238 0.8470 0.1702; 0.9340 0.8387 0.4343; 0.8141 0.8388 0.6797; 0.9319 0.8262 0.9215"}}, "run_times": ["one phase's search with PET-MAD, and its r²SCAN+rVV10 relaxations in our DFT code, 10 runs (96 atoms): 197 to 519 s each on 4 vCPUs (AMD EPYC).", "tighter r²SCAN+rVV10 relaxations of the phases in our DFT code, 7 runs (96 atoms): 58 to 264 s each on 8 vCPUs (AMD EPYC, Intel Xeon).", "one phase's r²SCAN+rVV10 relaxations in our DFT code as a clamped film, with starts and steps from PET-MAD, 6 runs (96 atoms): 131 to 911 s each on 8 vCPUs (AMD EPYC, Intel Xeon).", "r²SCAN+rVV10 single points in our DFT code, with a search for lower electronic states and Bader charges (96 atoms): 2,108 s on 8 vCPUs (Intel Xeon).", "the phases, bands and saddle relaxed again in r²SCAN, in our DFT code, with steps from PET-MAD (96 atoms): 1,925 s on 8 vCPUs (AMD EPYC).", "tighter r²SCAN relaxations of the phases in our DFT code (96 atoms): 596 s on 8 vCPUs (Intel Xeon).", "r²SCAN single points in our DFT code, with a search for lower electronic states (96 atoms): 1,322 s on 8 vCPUs (Intel Xeon).", "the phases, bands and saddle relaxed again in PBEsol, in our DFT code, with steps from PET-MAD (96 atoms): 2,719 s on 8 vCPUs (Intel Xeon).", "tighter PBEsol relaxations of the phases in our DFT code (96 atoms): 352 s on 8 vCPUs (Intel Xeon).", "PBEsol single points in our DFT code, with a search for lower electronic states (96 atoms): 1,843 s on 8 vCPUs (Intel Xeon).", "the phases, bands and saddle relaxed again in LDA, in our DFT code, with steps from PET-MAD (96 atoms): 1,562 s on 8 vCPUs (Intel Xeon).", "tighter LDA relaxations of the phases in our DFT code (96 atoms): 242 s on 8 vCPUs (Intel Xeon).", "LDA single points in our DFT code, with a search for lower electronic states (96 atoms): 828 s on 8 vCPUs (Intel Xeon).", "HSE06 single points in our DFT code, with a search for lower electronic states (96 atoms): 12,982 s on 16 vCPUs (Intel Xeon)."]}